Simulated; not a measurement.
{"material": "amorphous Lu₀.₇Al₀.₃O₁.₅ on GaN", "family": "amorphous insulators on GaN and silicon carbide", "design": {"channel": "GaN", "host": "Lu", "guest": "Al", "share": 0.3, "nitrogen": 0}, "what": "one periodic stack of amorphous Lu₀.₇Al₀.₃O₁.₅ and GaN(0001), with two interfaces", "formula": "Al13Ga120Lu31H18N120O75", "method": "Quenched from the melt with the learned potential PET-MAD, and partly relaxed in r²SCAN with the channel's inner planes held. The barriers use this stack's line-up, HSE06 edges for the channel, and dielectric-dependent PBE0 edges for the vibrating glass. The channel is two mirrored halves, whose backs are capped with hydrogen and face each other across a gap.", "check_against_measurements": {"summary": "Barriers for holes were compared with 18 photoemission values from three groups, mostly of simple oxides on GaN. A change of insulator within one group's values was 0.63 eV off, against 1.03 eV for predicting no change, but among the metal oxides alone it was hardly better than predicting no change. Barriers for electrons failed the same check (1.6 eV off, no better than no change), and oxynitrides, the interface's own dipole and the other properties are unchecked.", "properties": {"barrier for holes": {"bar": "missed, with an error in a change of 0.63 eV, where 0.5 was allowed and predicting no change gives 1.03", "least_change_taken_as_resolved": "0.65 eV"}}, "failed": {"barrier for electrons": "an error in a change of 1.63 eV, against a bar of 0.50 and 1.60 for predicting no change"}}, "known_limit": "Against 12 measured cases on GaN and SiC, ten of this method's conduction edges were within about 0.8 eV, as often high as low. MgO's was about 3 eV too low, and that of an oxide of Al and Ti 1.5 eV too high. So a change in the barrier for electrons between insulators was no better than predicting none.", "caveats": ["By our own rule, a cell is partly crystallised if its cations' strongest Bragg peak is over half a perfect crystal's. Glassy ones have 0.15 to 0.4 of it, and some lie between.", "The hybrid's gaps of these glasses can miss those of real films by about 2 eV either way. Silica's is 9.9 eV against a measured 8.9 (Afanas'ev and Stesmans, 2000), and MgO's barriers on GaN are 2.3 eV for holes and 0.1 for electrons, against a measured 1.2 and 2.8 (Supardan and colleagues, 2019)."], "quench_ps": 13.8, "partly_crystallised": false, "strongest_bragg_peak_of_the_cations": 0.273, "barriers_ev": {"electrons": 1.655, "holes": 1.328}, "r2scan_gap_at_one_k_point_ev": 2.398, "largest_force_left_ev_angstrom": 0.093, "structure_from_learned_potential": {"lattice_angstrom": [[9.567, 5.524, 0.0], [-9.567, 5.524, 0.0], [0.0, 0.0, 44.905]], "sites_fractional": [["Ga", 0.0008, 0.499, 0.6244], ["Ga", 0.1669, 0.8282, 0.6247], ["Ga", 0.9966, 0.0011, 0.6229], ["Ga", 0.1676, 0.3318, 0.6259], ["Ga", 0.3284, 0.6628, 0.6256], ["Ga", 0.3306, 0.1659, 0.6227], ["Ga", 0.4986, 0.498, 0.6259], ["Ga", 0.6651, 0.8362, 0.6232], ["Ga", 0.5008, 0.0073, 0.6253], ["Ga", 0.661, 0.329, 0.623], ["Ga", 0.833, 0.6656, 0.6235], ["Ga", 0.8318, 0.1676, 0.6241], ["N", 0.1655, 0.6637, 0.61], ["N", 0.3315, 0.9978, 0.6102], ["N", 0.1646, 0.1671, 0.6094], ["N", 0.3331, 0.4994, 0.6113], ["N", 0.4943, 0.8337, 0.6116], ["N", 0.4978, 0.3338, 0.61], ["N", 0.6651, 0.6663, 0.6109], ["N", 0.8308, 0.0011, 0.6095], ["N", 0.6666, 0.1671, 0.6095], ["N", 0.8315, 0.4973, 0.6102], ["N", 0.0002, 0.8329, 0.6109], ["N", 0.0017, 0.3334, 0.6108], ["Ga", 0.1668, 0.6663, 0.5667], ["Ga", 0.3333, 0.9994, 0.5669], ["Ga", 0.1665, 0.1674, 0.5665], ["Ga", 0.3332, 0.4998, 0.5675], ["Ga", 0.4986, 0.8334, 0.5675], ["Ga", 0.4998, 0.3339, 0.5666], ["Ga", 0.6661, 0.6662, 0.5671], ["Ga", 0.8331, 0.0004, 0.5664], ["Ga", 0.6666, 0.1664, 0.5664], ["Ga", 0.8334, 0.4995, 0.5668], ["Ga", 0.0005, 0.8334, 0.567], ["Ga", 0.0007, 0.3334, 0.5672], ["N", 0.0, 0.5, 0.5527], ["N", 0.1667, 0.8333, 0.5527], ["N", 0.0, 0.0, 0.5527], ["N", 0.1667, 0.3333, 0.5527], ["N", 0.3333, 0.6667, 0.5527], ["N", 0.3333, 0.1667, 0.5527], ["N", 0.5, 0.5, 0.5527], ["N", 0.6667, 0.8333, 0.5527], ["N", 0.5, 0.0, 0.5527], ["N", 0.6667, 0.3333, 0.5527], ["N", 0.8333, 0.6667, 0.5527], ["N", 0.8333, 0.1667, 0.5527], ["Ga", 0.0, 0.5, 0.5091], ["Ga", 0.1667, 0.8333, 0.5091], ["Ga", 0.0, 0.0, 0.5091], ["Ga", 0.1667, 0.3333, 0.5091], ["Ga", 0.3333, 0.6667, 0.5091], ["Ga", 0.3333, 0.1667, 0.5091], ["Ga", 0.5, 0.5, 0.5091], ["Ga", 0.6667, 0.8333, 0.5091], ["Ga", 0.5, 0.0, 0.5091], ["Ga", 0.6667, 0.3333, 0.5091], ["Ga", 0.8333, 0.6667, 0.5091], ["Ga", 0.8333, 0.1667, 0.5091], ["N", 0.1667, 0.6667, 0.4949], ["N", 0.3333, 1.0, 0.4949], ["N", 0.1667, 0.1667, 0.4949], ["N", 0.3333, 0.5, 0.4949], ["N", 0.5, 0.8333, 0.4949], ["N", 0.5, 0.3333, 0.4949], ["N", 0.6667, 0.6667, 0.4949], ["N", 0.8333, 1.0, 0.4949], ["N", 0.6667, 0.1667, 0.4949], ["N", 0.8333, 0.5, 0.4949], ["N", 0.0, 0.8333, 0.4949], ["N", 1.0, 0.3333, 0.4949], ["Ga", 0.1667, 0.6667, 0.4513], ["Ga", 0.3333, 1.0, 0.4513], ["Ga", 0.1667, 0.1667, 0.4513], ["Ga", 0.3333, 0.5, 0.4513], ["Ga", 0.5, 0.8333, 0.4513], ["Ga", 0.5, 0.3333, 0.4513], ["Ga", 0.6667, 0.6667, 0.4513], ["Ga", 0.8333, 1.0, 0.4513], ["Ga", 0.6667, 0.1667, 0.4513], ["Ga", 0.8333, 0.5, 0.4513], ["Ga", 0.0, 0.8333, 0.4513], ["Ga", 1.0, 0.3333, 0.4513], ["N", 0.0, 0.5, 0.4371], ["N", 0.1667, 0.8333, 0.4371], ["N", 0.0, 0.0, 0.4371], ["N", 0.1667, 0.3333, 0.4371], ["N", 0.3333, 0.6667, 0.4371], ["N", 0.3333, 0.1667, 0.4371], ["N", 0.5, 0.5, 0.4371], ["N", 0.6667, 0.8333, 0.4371], ["N", 0.5, 0.0, 0.4371], ["N", 0.6667, 0.3333, 0.4371], ["N", 0.8333, 0.6667, 0.4371], ["N", 0.8333, 0.1667, 0.4371], ["Ga", 0.0, 0.5, 0.3935], ["Ga", 0.1667, 0.8333, 0.3935], ["Ga", 0.0, 0.0, 0.3935], ["Ga", 0.1667, 0.3333, 0.3935], ["Ga", 0.3333, 0.6667, 0.3935], ["Ga", 0.3333, 0.1667, 0.3935], ["Ga", 0.5, 0.5, 0.3935], ["Ga", 0.6667, 0.8333, 0.3935], ["Ga", 0.5, 0.0, 0.3935], ["Ga", 0.6667, 0.3333, 0.3935], ["Ga", 0.8333, 0.6667, 0.3935], ["Ga", 0.8333, 0.1667, 0.3935], ["N", 0.1667, 0.6667, 0.3792], ["N", 0.3333, 1.0, 0.3792], ["N", 0.1667, 0.1667, 0.3792], ["N", 0.3333, 0.5, 0.3792], ["N", 0.5, 0.8333, 0.3792], ["N", 0.5, 0.3333, 0.3792], ["N", 0.6667, 0.6667, 0.3792], ["N", 0.8333, 1.0, 0.3792], ["N", 0.6667, 0.1667, 0.3792], ["N", 0.8333, 0.5, 0.3792], ["N", 0.0, 0.8333, 0.3792], ["N", 1.0, 0.3333, 0.3792], ["H", 0.3333, 1.0, 0.3565], ["H", 0.1667, 0.1667, 0.3565], ["H", 0.3333, 0.5, 0.3565], ["H", 0.5, 0.8333, 0.3565], ["H", 0.6667, 0.6667, 0.3565], ["H", 0.6667, 0.1667, 0.3565], ["H", 0.8333, 0.5, 0.3565], ["H", 0.0, 0.8333, 0.3565], ["H", 1.0, 0.3333, 0.3565], ["Ga", 0.0035, 0.501, 0.9998], ["Ga", 0.1683, 0.8354, 0.0028], ["Ga", 0.0003, 0.0039, 0.0003], ["Ga", 0.1633, 0.3333, 0.0009], ["Ga", 0.3346, 0.6692, 0.0002], ["Ga", 0.338, 0.1706, 0.9998], ["Ga", 0.5004, 0.4961, 0.0006], ["Ga", 0.669, 0.8347, 0.0013], ["Ga", 0.5014, 0.0009, 0.9983], ["Ga", 0.6686, 0.3316, 0.001], ["Ga", 0.8339, 0.6661, 0.0002], ["Ga", 0.8323, 0.1676, 0.0001], ["N", 0.1679, 0.6671, 0.0151], ["N", 0.3375, 0.0043, 0.0143], ["N", 0.1688, 0.1676, 0.0139], ["N", 0.334, 0.5011, 0.0135], ["N", 0.5013, 0.8349, 0.0138], ["N", 0.5031, 0.3328, 0.0154], ["N", 0.6666, 0.6659, 0.0144], ["N", 0.8353, 0.0022, 0.015], ["N", 0.6649, 0.1641, 0.0144], ["N", 0.8354, 0.4999, 0.0141], ["N", 0.9995, 0.8362, 0.0141], ["N", 0.9974, 0.3328, 0.0149], ["Ga", 0.1667, 0.666, 0.0582], ["Ga", 0.335, 0.0015, 0.0578], ["Ga", 0.1672, 0.1666, 0.0577], ["Ga", 0.3337, 0.5004, 0.0576], ["Ga", 0.5001, 0.834, 0.0576], ["Ga", 0.5005, 0.3331, 0.0582], ["Ga", 0.6667, 0.6665, 0.0579], ["Ga", 0.8339, 0.0006, 0.0581], ["Ga", 0.6662, 0.1659, 0.0578], ["Ga", 0.8338, 0.4999, 0.0577], ["Ga", 0.9995, 0.8338, 0.0579], ["Ga", 0.9993, 0.3331, 0.058], ["N", 0.0, 0.5, 0.0721], ["N", 0.1667, 0.8333, 0.0721], ["N", 0.0, 0.0, 0.0721], ["N", 0.1667, 0.3333, 0.0721], ["N", 0.3333, 0.6667, 0.0721], ["N", 0.3333, 0.1667, 0.0721], ["N", 0.5, 0.5, 0.0721], ["N", 0.6667, 0.8333, 0.0721], ["N", 0.5, 0.0, 0.0721], ["N", 0.6667, 0.3333, 0.0721], ["N", 0.8333, 0.6667, 0.0721], ["N", 0.8333, 0.1667, 0.0721], ["Ga", 0.0, 0.5, 0.1157], ["Ga", 0.1667, 0.8333, 0.1157], ["Ga", 0.0, 0.0, 0.1157], ["Ga", 0.1667, 0.3333, 0.1157], ["Ga", 0.3333, 0.6667, 0.1157], ["Ga", 0.3333, 0.1667, 0.1157], ["Ga", 0.5, 0.5, 0.1157], ["Ga", 0.6667, 0.8333, 0.1157], ["Ga", 0.5, 0.0, 0.1157], ["Ga", 0.6667, 0.3333, 0.1157], ["Ga", 0.8333, 0.6667, 0.1157], ["Ga", 0.8333, 0.1667, 0.1157], ["N", 0.1667, 0.6667, 0.1299], ["N", 0.3333, 1.0, 0.1299], ["N", 0.1667, 0.1667, 0.1299], ["N", 0.3333, 0.5, 0.1299], ["N", 0.5, 0.8333, 0.1299], ["N", 0.5, 0.3333, 0.1299], ["N", 0.6667, 0.6667, 0.1299], ["N", 0.8333, 1.0, 0.1299], ["N", 0.6667, 0.1667, 0.1299], ["N", 0.8333, 0.5, 0.1299], ["N", 0.0, 0.8333, 0.1299], ["N", 1.0, 0.3333, 0.1299], ["Ga", 0.1667, 0.6667, 0.1735], ["Ga", 0.3333, 1.0, 0.1735], ["Ga", 0.1667, 0.1667, 0.1735], ["Ga", 0.3333, 0.5, 0.1735], ["Ga", 0.5, 0.8333, 0.1735], ["Ga", 0.5, 0.3333, 0.1735], ["Ga", 0.6667, 0.6667, 0.1735], ["Ga", 0.8333, 1.0, 0.1735], ["Ga", 0.6667, 0.1667, 0.1735], ["Ga", 0.8333, 0.5, 0.1735], ["Ga", 0.0, 0.8333, 0.1735], ["Ga", 1.0, 0.3333, 0.1735], ["N", 0.0, 0.5, 0.1878], ["N", 0.1667, 0.8333, 0.1878], ["N", 0.0, 0.0, 0.1878], ["N", 0.1667, 0.3333, 0.1878], ["N", 0.3333, 0.6667, 0.1878], ["N", 0.3333, 0.1667, 0.1878], ["N", 0.5, 0.5, 0.1878], ["N", 0.6667, 0.8333, 0.1878], ["N", 0.5, 0.0, 0.1878], ["N", 0.6667, 0.3333, 0.1878], ["N", 0.8333, 0.6667, 0.1878], ["N", 0.8333, 0.1667, 0.1878], ["Ga", 0.0, 0.5, 0.2313], ["Ga", 0.1667, 0.8333, 0.2313], ["Ga", 0.0, 0.0, 0.2313], ["Ga", 0.1667, 0.3333, 0.2313], ["Ga", 0.3333, 0.6667, 0.2313], ["Ga", 0.3333, 0.1667, 0.2313], ["Ga", 0.5, 0.5, 0.2313], ["Ga", 0.6667, 0.8333, 0.2313], ["Ga", 0.5, 0.0, 0.2313], ["Ga", 0.6667, 0.3333, 0.2313], ["Ga", 0.8333, 0.6667, 0.2313], ["Ga", 0.8333, 0.1667, 0.2313], ["N", 0.1667, 0.6667, 0.2456], ["N", 0.3333, 1.0, 0.2456], ["N", 0.1667, 0.1667, 0.2456], ["N", 0.3333, 0.5, 0.2456], ["N", 0.5, 0.8333, 0.2456], ["N", 0.5, 0.3333, 0.2456], ["N", 0.6667, 0.6667, 0.2456], ["N", 0.8333, 1.0, 0.2456], ["N", 0.6667, 0.1667, 0.2456], ["N", 0.8333, 0.5, 0.2456], ["N", 0.0, 0.8333, 0.2456], ["N", 1.0, 0.3333, 0.2456], ["H", 0.3333, 1.0, 0.2683], ["H", 0.1667, 0.1667, 0.2683], ["H", 0.3333, 0.5, 0.2683], ["H", 0.5, 0.8333, 0.2683], ["H", 0.6667, 0.6667, 0.2683], ["H", 0.6667, 0.1667, 0.2683], ["H", 0.8333, 0.5, 0.2683], ["H", 0.0, 0.8333, 0.2683], ["H", 1.0, 0.3333, 0.2683], ["O", 0.1513, 0.4743, 0.8009], ["O", 0.5332, 0.8288, 0.8321], ["O", 0.1825, 0.8468, 0.9622], ["O", 0.4985, 0.2092, 0.9108], ["O", 0.709, 0.4899, 0.7658], ["O", 0.7987, 0.5543, 0.859], ["O", 0.1565, 0.4871, 0.7222], ["O", 0.8062, 0.1374, 0.9598], ["O", 0.0854, 0.4997, 0.891], ["Lu", 0.971, 0.0102, 0.8716], ["Al", 0.8419, 0.1671, 0.8177], ["O", 0.9991, 0.0128, 0.6639], ["Lu", 0.6267, 0.3563, 0.8728], ["O", 0.8121, 0.0304, 0.8413], ["O", 0.8041, 0.3152, 0.8984], ["Al", 0.8274, 0.0007, 0.9445], ["O", 0.4991, 0.497, 0.6676], ["Lu", 0.1124, 0.6961, 0.8734], ["Lu", 0.9928, 0.1718, 0.6894], ["O", 0.9874, 0.5117, 0.6654], ["O", 0.4183, 0.4036, 0.7266], ["O", 0.6319, 0.3587, 0.8183], ["Al", 0.0002, 0.4715, 0.8133], ["Lu", 0.3402, 0.9984, 0.7522], ["Al", 0.7989, 0.024, 0.7391], ["O", 0.3249, 0.6857, 0.9584], ["O", 0.7536, 0.6801, 0.73], ["O", 0.3889, 0.8699, 0.7858], ["O", 0.8422, 0.818, 0.9094], ["Lu", 0.6527, 0.1289, 0.9242], ["O", 0.2687, 0.0883, 0.7199], ["Al", 0.4469, 0.249, 0.8166], ["O", 0.9395, 0.0076, 0.7245], ["Lu", 0.3245, 0.4916, 0.6961], ["Lu", 0.4961, 0.8186, 0.753], ["O", 0.5523, 0.1868, 0.7308], ["O", 0.0196, 0.8311, 0.8626], ["O", 0.1169, 0.08, 0.8343], ["Lu", 0.114, 0.8942, 0.8192], ["O", 0.9932, 0.0178, 0.9571], ["O", 0.9136, 0.3315, 0.8391], ["O", 0.0049, 0.7047, 0.7311], ["Lu", 0.6964, 0.1843, 0.6973], ["O", 0.3229, 0.1562, 0.6632], ["O", 0.6937, 0.8432, 0.9604], ["Lu", 0.3246, 0.6839, 0.8133], ["O", 0.0441, 0.2367, 0.8732], ["O", 0.0143, 0.5001, 0.9589], ["O", 0.6166, 0.6087, 0.8072], ["Lu", 0.6547, 0.6625, 0.9345], ["O", 0.7214, 0.8986, 0.7673], ["Al", 0.9549, 0.332, 0.8786], ["O", 0.4828, 0.9826, 0.9562], ["O", 0.876, 0.2069, 0.7301], ["Lu", 0.6705, 0.6823, 0.6872], ["O", 0.8442, 0.6668, 0.9592], ["Lu", 0.2017, 0.2126, 0.9327], ["Lu", 0.5512, 0.5616, 0.7566], ["Al", 0.8514, 0.7128, 0.8783], ["O", 0.8381, 0.177, 0.6652], ["O", 0.7649, 0.79, 0.8571], ["O", 0.4361, 0.1606, 0.8493], ["O", 0.5068, 0.6828, 0.7169], ["Lu", 0.6634, 0.2756, 0.7735], ["O", 0.687, 0.1256, 0.8], ["Lu", 0.7266, 0.8383, 0.8131], ["O", 0.9838, 0.2029, 0.7939], ["O", 0.8964, 0.7936, 0.7978], ["O", 0.6537, 0.4762, 0.9147], ["O", 0.5458, 0.0167, 0.8806], ["Lu", 0.4884, 0.848, 0.6859], ["O", 0.7847, 0.0271, 0.9081], ["Lu", 0.1561, 0.985, 0.6834], ["O", 0.2941, 0.407, 0.9095], ["Lu", 0.3447, 0.0268, 0.8865], ["O", 0.3422, 0.5366, 0.8465], ["O", 0.3398, 0.8278, 0.7221], ["O", 0.4447, 0.1385, 0.7891], ["Lu", 0.6327, 0.8771, 0.8768], ["O", 0.1535, 0.9425, 0.7735], ["Al", 0.3215, 0.8365, 0.9453], ["O", 0.3147, 0.6557, 0.6678], ["Al", 0.5282, 0.3357, 0.9412], ["O", 0.5192, 0.6797, 0.9001], ["Al", 0.4681, 0.5035, 0.8281], ["O", 0.3565, 0.2072, 0.9588], ["O", 0.169, 0.8181, 0.666], ["Lu", 0.1849, 0.503, 0.9337], ["O", 0.6657, 0.3179, 0.9592], ["Lu", 0.4503, 0.2648, 0.7005], ["O", 0.8179, 0.6375, 0.6651], ["O", 0.1445, 0.3305, 0.9603], ["Al", 0.8231, 0.4859, 0.6752], ["Al", 0.4097, 0.5185, 0.8831], ["O", 0.2652, 0.8225, 0.9082], ["O", 0.657, 0.8357, 0.664], ["Lu", 0.0356, 0.3645, 0.7588], ["Lu", 0.142, 0.6598, 0.7002], ["O", 0.9595, 0.6675, 0.9059], ["O", 0.5265, 0.035, 0.6663], ["O", 0.1718, 0.328, 0.6674], ["O", 0.8045, 0.4353, 0.7127], ["Lu", 0.0253, 0.848, 0.9339], ["O", 0.152, 0.0369, 0.9046], ["O", 0.4998, 0.4493, 0.8629], ["O", 0.8972, 0.4186, 0.7809], ["O", 0.6425, 0.9811, 0.7192], ["O", 0.3616, 0.3439, 0.8092], ["Lu", 0.8496, 0.4899, 0.933], ["Lu", 0.1504, 0.2837, 0.8278], ["Lu", 0.7946, 0.5749, 0.8123], ["O", 0.4273, 0.6372, 0.7789], ["O", 0.6662, 0.3326, 0.6649], ["O", 0.5178, 0.4813, 0.9604], ["Lu", 0.9616, 0.8625, 0.7528], ["Al", 0.8284, 0.5701, 0.7361], ["O", 0.0422, 0.6374, 0.8241], ["Lu", 0.4934, 0.0061, 0.8261], ["O", 0.2799, 0.867, 0.8444]]}, "structure_after_r2scan": {"lattice_angstrom": [[9.567, 5.524, 0.0], [-9.567, 5.524, 0.0], [0.0, 0.0, 44.905]], "sites_fractional": [["Ga", 0.0019, 0.4996, 0.6245], ["Ga", 0.1682, 0.8288, 0.6251], ["Ga", 0.9978, 0.0018, 0.6229], ["Ga", 0.169, 0.3324, 0.6258], ["Ga", 0.3295, 0.6632, 0.6258], ["Ga", 0.331, 0.1657, 0.623], ["Ga", 0.4997, 0.4983, 0.6261], ["Ga", 0.6659, 0.8364, 0.6233], ["Ga", 0.5021, 0.0081, 0.6255], ["Ga", 0.6617, 0.329, 0.6233], ["Ga", 0.8339, 0.6659, 0.6236], ["Ga", 0.8331, 0.1683, 0.6242], ["N", 0.1666, 0.6644, 0.6101], ["N", 0.3324, 0.9981, 0.6103], ["N", 0.1657, 0.1676, 0.6094], ["N", 0.3346, 0.5002, 0.6113], ["N", 0.4953, 0.8343, 0.6115], ["N", 0.4984, 0.3335, 0.6102], ["N", 0.6661, 0.6666, 0.6108], ["N", 0.8317, 0.0015, 0.6095], ["N", 0.6678, 0.1678, 0.6095], ["N", 0.8322, 0.4975, 0.6103], ["N", 0.0013, 0.8332, 0.611], ["N", 0.003, 0.3342, 0.6108], ["Ga", 0.1669, 0.6664, 0.567], ["Ga", 0.3334, 0.9994, 0.5671], ["Ga", 0.1667, 0.1675, 0.5666], ["Ga", 0.3334, 0.5, 0.5676], ["Ga", 0.4986, 0.8335, 0.5676], ["Ga", 0.4999, 0.3339, 0.5669], ["Ga", 0.6662, 0.6662, 0.5672], ["Ga", 0.8331, 0.0005, 0.5665], ["Ga", 0.6668, 0.1665, 0.5666], ["Ga", 0.8334, 0.4995, 0.5669], ["Ga", 0.0006, 0.8334, 0.5672], ["Ga", 0.0009, 0.3336, 0.5674], ["N", 0.0, 0.5, 0.5527], ["N", 0.1667, 0.8333, 0.5527], ["N", 0.0, 0.0, 0.5527], ["N", 0.1667, 0.3333, 0.5527], ["N", 0.3333, 0.6667, 0.5527], ["N", 0.3333, 0.1667, 0.5527], ["N", 0.5, 0.5, 0.5527], ["N", 0.6667, 0.8333, 0.5527], ["N", 0.5, 0.0, 0.5527], ["N", 0.6667, 0.3333, 0.5527], ["N", 0.8333, 0.6667, 0.5527], ["N", 0.8333, 0.1667, 0.5527], ["Ga", 0.0, 0.5, 0.5091], ["Ga", 0.1667, 0.8333, 0.5091], ["Ga", 0.0, 0.0, 0.5091], ["Ga", 0.1667, 0.3333, 0.5091], ["Ga", 0.3333, 0.6667, 0.5091], ["Ga", 0.3333, 0.1667, 0.5091], ["Ga", 0.5, 0.5, 0.5091], ["Ga", 0.6667, 0.8333, 0.5091], ["Ga", 0.5, 0.0, 0.5091], ["Ga", 0.6667, 0.3333, 0.5091], ["Ga", 0.8333, 0.6667, 0.5091], ["Ga", 0.8333, 0.1667, 0.5091], ["N", 0.1667, 0.6667, 0.4949], ["N", 0.3333, 1.0, 0.4949], ["N", 0.1667, 0.1667, 0.4949], ["N", 0.3333, 0.5, 0.4949], ["N", 0.5, 0.8333, 0.4949], ["N", 0.5, 0.3333, 0.4949], ["N", 0.6667, 0.6667, 0.4949], ["N", 0.8333, 1.0, 0.4949], ["N", 0.6667, 0.1667, 0.4949], ["N", 0.8333, 0.5, 0.4949], ["N", 0.0, 0.8333, 0.4949], ["N", 1.0, 0.3333, 0.4949], ["Ga", 0.1667, 0.6667, 0.4513], ["Ga", 0.3333, 1.0, 0.4513], ["Ga", 0.1667, 0.1667, 0.4513], ["Ga", 0.3333, 0.5, 0.4513], ["Ga", 0.5, 0.8333, 0.4513], ["Ga", 0.5, 0.3333, 0.4513], ["Ga", 0.6667, 0.6667, 0.4513], ["Ga", 0.8333, 1.0, 0.4513], ["Ga", 0.6667, 0.1667, 0.4513], ["Ga", 0.8333, 0.5, 0.4513], ["Ga", 0.0, 0.8333, 0.4513], ["Ga", 1.0, 0.3333, 0.4513], ["N", 0.0, 0.5, 0.4371], ["N", 0.1667, 0.8333, 0.4371], ["N", 0.0, 0.0, 0.4371], ["N", 0.1667, 0.3333, 0.4371], ["N", 0.3333, 0.6667, 0.4371], ["N", 0.3333, 0.1667, 0.4371], ["N", 0.5, 0.5, 0.4371], ["N", 0.6667, 0.8333, 0.4371], ["N", 0.5, 0.0, 0.4371], ["N", 0.6667, 0.3333, 0.4371], ["N", 0.8333, 0.6667, 0.4371], ["N", 0.8333, 0.1667, 0.4371], ["Ga", 0.0, 0.5, 0.3935], ["Ga", 0.1667, 0.8333, 0.3935], ["Ga", 0.0, 0.0, 0.3935], ["Ga", 0.1667, 0.3333, 0.3935], ["Ga", 0.3333, 0.6667, 0.3935], ["Ga", 0.3333, 0.1667, 0.3935], ["Ga", 0.5, 0.5, 0.3935], ["Ga", 0.6667, 0.8333, 0.3935], ["Ga", 0.5, 0.0, 0.3935], ["Ga", 0.6667, 0.3333, 0.3935], ["Ga", 0.8333, 0.6667, 0.3935], ["Ga", 0.8333, 0.1667, 0.3935], ["N", 0.1667, 0.6667, 0.3792], ["N", 0.3333, 1.0, 0.3792], ["N", 0.1667, 0.1667, 0.3792], ["N", 0.3333, 0.5, 0.3792], ["N", 0.5, 0.8333, 0.3792], ["N", 0.5, 0.3333, 0.3792], ["N", 0.6667, 0.6667, 0.3792], ["N", 0.8333, 1.0, 0.3792], ["N", 0.6667, 0.1667, 0.3792], ["N", 0.8333, 0.5, 0.3792], ["N", 0.0, 0.8333, 0.3792], ["N", 1.0, 0.3333, 0.3792], ["H", 0.3333, 1.0, 0.3565], ["H", 0.1667, 0.1667, 0.3565], ["H", 0.3333, 0.5, 0.3565], ["H", 0.5, 0.8333, 0.3565], ["H", 0.6667, 0.6667, 0.3565], ["H", 0.6667, 0.1667, 0.3565], ["H", 0.8333, 0.5, 0.3565], ["H", 0.0, 0.8333, 0.3565], ["H", 1.0, 0.3333, 0.3565], ["Ga", 0.0029, 0.5003, 0.9998], ["Ga", 0.168, 0.8352, 0.003], ["Ga", 0.9997, 0.0035, 0.0002], ["Ga", 0.1626, 0.3328, 0.0008], ["Ga", 0.334, 0.6687, 0.0002], ["Ga", 0.3378, 0.1704, 0.9998], ["Ga", 0.5001, 0.4956, 0.0007], ["Ga", 0.6685, 0.8339, 0.0013], ["Ga", 0.5011, 0.0007, 0.9982], ["Ga", 0.6683, 0.331, 0.0008], ["Ga", 0.8334, 0.6653, 0.0], ["Ga", 0.8314, 0.1666, 0.9999], ["N", 0.1674, 0.6667, 0.0152], ["N", 0.3376, 0.0042, 0.0144], ["N", 0.1684, 0.1673, 0.0138], ["N", 0.3336, 0.5007, 0.0135], ["N", 0.501, 0.8347, 0.0138], ["N", 0.503, 0.3324, 0.0154], ["N", 0.6665, 0.6654, 0.0145], ["N", 0.8348, 0.0017, 0.015], ["N", 0.6646, 0.1636, 0.0143], ["N", 0.8351, 0.4994, 0.0141], ["N", 0.9992, 0.836, 0.0141], ["N", 0.9966, 0.3319, 0.0149], ["Ga", 0.1665, 0.6659, 0.0581], ["Ga", 0.3352, 0.0016, 0.0577], ["Ga", 0.1671, 0.1666, 0.0576], ["Ga", 0.3336, 0.5004, 0.0575], ["Ga", 0.5001, 0.834, 0.0575], ["Ga", 0.5005, 0.3331, 0.0582], ["Ga", 0.6668, 0.6664, 0.0577], ["Ga", 0.8338, 0.0007, 0.058], ["Ga", 0.6661, 0.1658, 0.0576], ["Ga", 0.8337, 0.4998, 0.0576], ["Ga", 0.9994, 0.8338, 0.0578], ["Ga", 0.9991, 0.333, 0.0579], ["N", 0.0, 0.5, 0.0721], ["N", 0.1667, 0.8333, 0.0721], ["N", 0.0, 0.0, 0.0721], ["N", 0.1667, 0.3333, 0.0721], ["N", 0.3333, 0.6667, 0.0721], ["N", 0.3333, 0.1667, 0.0721], ["N", 0.5, 0.5, 0.0721], ["N", 0.6667, 0.8333, 0.0721], ["N", 0.5, 0.0, 0.0721], ["N", 0.6667, 0.3333, 0.0721], ["N", 0.8333, 0.6667, 0.0721], ["N", 0.8333, 0.1667, 0.0721], ["Ga", 0.0, 0.5, 0.1157], ["Ga", 0.1667, 0.8333, 0.1157], ["Ga", 0.0, 0.0, 0.1157], ["Ga", 0.1667, 0.3333, 0.1157], ["Ga", 0.3333, 0.6667, 0.1157], ["Ga", 0.3333, 0.1667, 0.1157], ["Ga", 0.5, 0.5, 0.1157], ["Ga", 0.6667, 0.8333, 0.1157], ["Ga", 0.5, 0.0, 0.1157], ["Ga", 0.6667, 0.3333, 0.1157], ["Ga", 0.8333, 0.6667, 0.1157], ["Ga", 0.8333, 0.1667, 0.1157], ["N", 0.1667, 0.6667, 0.1299], ["N", 0.3333, 1.0, 0.1299], ["N", 0.1667, 0.1667, 0.1299], ["N", 0.3333, 0.5, 0.1299], ["N", 0.5, 0.8333, 0.1299], ["N", 0.5, 0.3333, 0.1299], ["N", 0.6667, 0.6667, 0.1299], ["N", 0.8333, 1.0, 0.1299], ["N", 0.6667, 0.1667, 0.1299], ["N", 0.8333, 0.5, 0.1299], ["N", 0.0, 0.8333, 0.1299], ["N", 1.0, 0.3333, 0.1299], ["Ga", 0.1667, 0.6667, 0.1735], ["Ga", 0.3333, 1.0, 0.1735], ["Ga", 0.1667, 0.1667, 0.1735], ["Ga", 0.3333, 0.5, 0.1735], ["Ga", 0.5, 0.8333, 0.1735], ["Ga", 0.5, 0.3333, 0.1735], ["Ga", 0.6667, 0.6667, 0.1735], ["Ga", 0.8333, 1.0, 0.1735], ["Ga", 0.6667, 0.1667, 0.1735], ["Ga", 0.8333, 0.5, 0.1735], ["Ga", 0.0, 0.8333, 0.1735], ["Ga", 1.0, 0.3333, 0.1735], ["N", 0.0, 0.5, 0.1878], ["N", 0.1667, 0.8333, 0.1878], ["N", 0.0, 0.0, 0.1878], ["N", 0.1667, 0.3333, 0.1878], ["N", 0.3333, 0.6667, 0.1878], ["N", 0.3333, 0.1667, 0.1878], ["N", 0.5, 0.5, 0.1878], ["N", 0.6667, 0.8333, 0.1878], ["N", 0.5, 0.0, 0.1878], ["N", 0.6667, 0.3333, 0.1878], ["N", 0.8333, 0.6667, 0.1878], ["N", 0.8333, 0.1667, 0.1878], ["Ga", 0.0, 0.5, 0.2313], ["Ga", 0.1667, 0.8333, 0.2313], ["Ga", 0.0, 0.0, 0.2313], ["Ga", 0.1667, 0.3333, 0.2313], ["Ga", 0.3333, 0.6667, 0.2313], ["Ga", 0.3333, 0.1667, 0.2313], ["Ga", 0.5, 0.5, 0.2313], ["Ga", 0.6667, 0.8333, 0.2313], ["Ga", 0.5, 0.0, 0.2313], ["Ga", 0.6667, 0.3333, 0.2313], ["Ga", 0.8333, 0.6667, 0.2313], ["Ga", 0.8333, 0.1667, 0.2313], ["N", 0.1667, 0.6667, 0.2456], ["N", 0.3333, 1.0, 0.2456], ["N", 0.1667, 0.1667, 0.2456], ["N", 0.3333, 0.5, 0.2456], ["N", 0.5, 0.8333, 0.2456], ["N", 0.5, 0.3333, 0.2456], ["N", 0.6667, 0.6667, 0.2456], ["N", 0.8333, 1.0, 0.2456], ["N", 0.6667, 0.1667, 0.2456], ["N", 0.8333, 0.5, 0.2456], ["N", 0.0, 0.8333, 0.2456], ["N", 1.0, 0.3333, 0.2456], ["H", 0.3333, 1.0, 0.2683], ["H", 0.1667, 0.1667, 0.2683], ["H", 0.3333, 0.5, 0.2683], ["H", 0.5, 0.8333, 0.2683], ["H", 0.6667, 0.6667, 0.2683], ["H", 0.6667, 0.1667, 0.2683], ["H", 0.8333, 0.5, 0.2683], ["H", 0.0, 0.8333, 0.2683], ["H", 1.0, 0.3333, 0.2683], ["O", 0.1521, 0.4756, 0.801], ["O", 0.5327, 0.8267, 0.8323], ["O", 0.1825, 0.8465, 0.9625], ["O", 0.4959, 0.2061, 0.9111], ["O", 0.7114, 0.4902, 0.7661], ["O", 0.7931, 0.5534, 0.8596], ["O", 0.1567, 0.4851, 0.7217], ["O", 0.803, 0.1332, 0.9598], ["O", 0.0819, 0.4973, 0.8912], ["Lu", 0.9709, 0.0091, 0.8713], ["Al", 0.8432, 0.166, 0.8172], ["O", 0.9996, 0.0147, 0.6636], ["Lu", 0.6244, 0.3532, 0.8726], ["O", 0.812, 0.0303, 0.8411], ["O", 0.8026, 0.3131, 0.8979], ["Al", 0.8255, 0.9974, 0.9444], ["O", 0.5011, 0.4976, 0.6676], ["Lu", 0.1104, 0.6936, 0.8731], ["Lu", 0.9962, 0.1755, 0.6892], ["O", 0.9889, 0.5133, 0.6654], ["O", 0.4205, 0.4038, 0.7267], ["O", 0.6301, 0.3565, 0.8185], ["Al", 0.9995, 0.4704, 0.813], ["Lu", 0.3395, 0.9968, 0.7522], ["Al", 0.8025, 0.0233, 0.7383], ["O", 0.3229, 0.6844, 0.9586], ["O", 0.7557, 0.6783, 0.73], ["O", 0.3922, 0.8713, 0.7855], ["O", 0.8407, 0.8153, 0.9097], ["Lu", 0.6519, 0.1265, 0.9236], ["O", 0.2701, 0.0904, 0.72], ["Al", 0.4451, 0.2468, 0.8166], ["O", 0.943, 0.0071, 0.7237], ["Lu", 0.3276, 0.4927, 0.6965], ["Lu", 0.4999, 0.8197, 0.7531], ["O", 0.5531, 0.1867, 0.7308], ["O", 0.0199, 0.8305, 0.8626], ["O", 0.1197, 0.0814, 0.8344], ["Lu", 0.1149, 0.8947, 0.8192], ["O", 0.9919, 0.016, 0.9571], ["O", 0.9138, 0.3302, 0.8387], ["O", 0.0062, 0.7038, 0.731], ["Lu", 0.6991, 0.186, 0.6977], ["O", 0.321, 0.1543, 0.6633], ["O", 0.6931, 0.8398, 0.9605], ["Lu", 0.325, 0.6849, 0.8134], ["O", 0.0439, 0.236, 0.8734], ["O", 0.0125, 0.498, 0.9589], ["O", 0.6165, 0.6074, 0.8077], ["Lu", 0.653, 0.6594, 0.934], ["O", 0.7288, 0.8982, 0.7667], ["Al", 0.9534, 0.3301, 0.8781], ["O", 0.482, 0.9812, 0.9562], ["O", 0.8792, 0.2065, 0.7298], ["Lu", 0.6717, 0.6832, 0.6875], ["O", 0.844, 0.6647, 0.9592], ["Lu", 0.2, 0.2105, 0.9325], ["Lu", 0.5532, 0.5618, 0.7569], ["Al", 0.8511, 0.7132, 0.8782], ["O", 0.8411, 0.1797, 0.665], ["O", 0.7664, 0.7921, 0.8572], ["O", 0.4327, 0.1561, 0.8491], ["O", 0.509, 0.6827, 0.7172], ["Lu", 0.6623, 0.2747, 0.7737], ["O", 0.688, 0.1255, 0.7999], ["Lu", 0.7258, 0.8372, 0.8132], ["O", 0.9861, 0.2025, 0.7938], ["O", 0.8968, 0.7936, 0.7984], ["O", 0.6512, 0.4728, 0.9148], ["O", 0.5432, 0.0136, 0.881], ["Lu", 0.4888, 0.8495, 0.686], ["O", 0.7832, 0.0246, 0.9081], ["Lu", 0.1536, 0.9837, 0.6841], ["O", 0.2927, 0.4054, 0.9096], ["Lu", 0.3419, 0.0247, 0.8866], ["O", 0.3402, 0.534, 0.8464], ["O", 0.3409, 0.8264, 0.7223], ["O", 0.4436, 0.1367, 0.7891], ["Lu", 0.6302, 0.8742, 0.8768], ["O", 0.1515, 0.9388, 0.7731], ["Al", 0.3206, 0.8355, 0.9453], ["O", 0.3169, 0.6558, 0.6678], ["Al", 0.5271, 0.3335, 0.9413], ["O", 0.5167, 0.6762, 0.9], ["Al", 0.4676, 0.5018, 0.8282], ["O", 0.3554, 0.2062, 0.9589], ["O", 0.1709, 0.8187, 0.6664], ["Lu", 0.1836, 0.502, 0.9335], ["O", 0.6651, 0.3163, 0.9592], ["Lu", 0.4511, 0.2641, 0.7006], ["O", 0.8188, 0.6378, 0.6651], ["O", 0.1445, 0.3301, 0.9604], ["Al", 0.8245, 0.4865, 0.6753], ["Al", 0.4068, 0.5154, 0.8829], ["O", 0.2632, 0.8198, 0.9083], ["O", 0.6569, 0.8354, 0.6639], ["Lu", 0.0374, 0.3639, 0.7589], ["Lu", 0.1438, 0.6599, 0.7007], ["O", 0.9585, 0.6661, 0.9057], ["O", 0.5291, 0.0367, 0.6662], ["O", 0.1758, 0.3304, 0.6671], ["O", 0.8065, 0.4348, 0.7126], ["Lu", 0.026, 0.8467, 0.9336], ["O", 0.1512, 0.035, 0.9048], ["O", 0.4954, 0.4444, 0.8629], ["O", 0.897, 0.4165, 0.7805], ["O", 0.6458, 0.9814, 0.719], ["O", 0.3615, 0.3431, 0.809], ["Lu", 0.8489, 0.4875, 0.9323], ["Lu", 0.152, 0.2846, 0.8281], ["Lu", 0.7957, 0.5744, 0.8129], ["O", 0.4311, 0.6395, 0.7791], ["O", 0.6673, 0.333, 0.665], ["O", 0.5178, 0.4795, 0.9606], ["Lu", 0.9576, 0.8603, 0.7533], ["Al", 0.8305, 0.5683, 0.7364], ["O", 0.0353, 0.6332, 0.8244], ["Lu", 0.4941, 0.0049, 0.8262], ["O", 0.279, 0.8594, 0.8436]]}, "definitions": "The barrier for holes is the channel's valence edge less the insulator's, and that for electrons is the insulator's conduction edge less the channel's. By our own rule, the glass's valence edge passes over one filled level for every 20 anions, which in oxides usually puts it 0.2 to 0.7 eV under the highest, and with nitrogen can put it further. Its conduction edge passes over up to as many empty levels that are spread over fewer than ten atoms.", "run_times": ["r²SCAN and HSE06 on the channel's crystal (4 atoms): 11 s on 16 vCPUs (Intel Xeon).", "melt, quench and vibrations of the glass with PET-MAD, 6 runs (100 atoms): 756 to 827 s each on 4 vCPUs (Intel Xeon).", "r²SCAN relaxation of the glass in the DFT code, 6 runs (100 atoms): 204 to 992 s each on 16 vCPUs (AMD EPYC, Intel Xeon).", "levels of the glass in the DFT code, once with HSE06 and twice with dielectric-dependent PBE0, 6 runs (100 atoms): 397 to 577 s each on 16 vCPUs (AMD EPYC).", "melt and quench of the insulator on the channel with PET-MAD, 10 runs (287 atoms): 1,180 to 1,779 s each on 16 vCPUs (AMD EPYC).", "r²SCAN relaxation of the stack in the DFT code, 10 runs (377 atoms): 473 to 991 s each on 16 vCPUs (Intel Xeon)."]}